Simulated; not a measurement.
{"formula": "Cs2PbBrCl3", "space_group": "I4mm", "property": "spin–orbit splittings at the band edges", "method": {"name": "r²SCAN with spin–orbit coupling", "program": "dft", "known_error": "In our tests on 11 semiconductors with no atom heavier than tellurium, r²SCAN's split-off energies were typically 5% under the measured ones (in Carrier and Wei, arXiv:cond-mat/0403409), while its gaps are usually too narrow, and its spin splittings have had only one test against measurement (Sakano et al., arXiv:1205.3005)."}, "notes": ["The bands, and so the gap, were made self-consistent with spin–orbit coupling, with no atom moved.", "Coordinates of k are in the reciprocal axes of the conventional cell.", "The remaining notes are on the crystal's structure and ground state.", "Without spin–orbit coupling, the gap in r²SCAN+rVV10 of a halide of Tl or Pb is typically about 10% too narrow.", "With spin–orbit coupling a gap in r²SCAN+rVV10 is usually too narrow, so it needn't be nearer the real one than the gap without."], "structure": {"cell": {"a": 5.595, "c": 17.595}, "sites": [["Cs", "2a", 0, 0, 0], ["Cs", "2a", 0, 0, 0.2755], ["Pb", "2a", 0, 0, 0.6305], ["Br", "2a", 0, 0, 0.802], ["Cl", "2a", 0, 0, 0.4697], ["Cl", "4b", 0, 0.5, 0.1339]], "relaxed_in": "r²SCAN+rVV10", "starting_structure": "a calculated one from the Open Quantum Materials Database"}, "values": {"r²SCAN_gap_without_the_coupling_eV": 2.9, "r²SCAN_gap_with_the_coupling_eV": 1.98, "valence_top_at": "zone-boundary point k = (0.5, 0.5, 0)", "conduction_bottom_at": "zone-boundary point k = (0.5, 0.5, 0)", "valence_spin_splitting_meV": 0, "valence_spin_splitting_coefficient_α_eV_Å": 0.1, "conduction_spin_splitting_meV": 0, "conduction_spin_splitting_coefficient_α_eV_Å": 0.14}, "ground_state": {"method": "r²SCAN+rVV10", "program": "dft", "energy_above_hull_meV_per_atom": 22, "magnetic_order": "none"}, "notes_on_the_results": {"notes": ["Without the coupling, the conduction edge at the zone-boundary point k = (0.5, 0.5, 0) has three levels within 1.00 eV. With it, the second pair of levels there lies 1.41 eV higher than the first, and the third 2.05 eV higher. The closest fit to one threefold level has a split-off energy of 1.58 eV. That doesn't count as a value, since levels so far apart may be unrelated, and fit by chance.", "Without the coupling, the valence edge isn't a threefold level that lies clear of the other bands, so it gets no split-off energy.", "Spins at the valence edge: the band's two branches lie within 1 meV of each other. Near the zone-boundary point k = (0.5, 0.5, 0) they part by 2αk, with a linear coefficient α of 0.10 eV Å across [0 0 1] and next to nothing along it. The spins circle round the point at right angles to k, in Rashba's pattern. Their component along any one axis makes up at most 55% of their squared length, with each direction of k weighted by its splitting squared. The points that are equivalent to it, or nearly, have other axes, and over them all the share is 50%. Rashba's pattern makes up 100% of the spins' squared length, with the same weights.", "Spins at the conduction edge: the band's two branches lie within 1 meV of each other. Near the zone-boundary point k = (0.5, 0.5, 0) they part by 2αk, with a linear coefficient α of 0.14 eV Å across [0 0 1] and next to nothing along it. The spins circle round the point at right angles to k, in Rashba's pattern. Their component along any one axis makes up at most 83% of their squared length, with each direction of k weighted by its splitting squared. The points that are equivalent to it, or nearly, have other axes, and over them all the share is 50%. Rashba's pattern makes up 88% of the spins' squared length, with the same weights."]}, "run_times": {"this_property": ["r²SCAN single point, 2 runs (7 atoms): 10 s (32 k-points) and 14 s (147 k-points) on 4 vCPUs (Intel Xeon).", "r²SCAN single point with band energies, 2 runs (7 atoms, 32 k-points): 16 s (bands at 16 k-points) and 23 s (bands at 51 k-points) on 4 vCPUs (Intel Xeon).", "r²SCAN+SOC single point with band energies (7 atoms, 32 k-points, with a search for the band edges over many further k-points): 23 s on 16 vCPUs (Intel Xeon).", "Together these used 10 vCPU-minutes."]}}